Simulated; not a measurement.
{"formula": "La3Pd7B2", "space_group": "R-3m", "property": "electric field gradients and quadrupole couplings", "method": {"name": "r²SCAN", "program": "our DFT code", "known_error": "In our tests on 74 crystals, 83 quadrupole couplings of various elements lay typically 10% from the measured ones, and within 25% four times in five, though small ones can be far off."}, "notes": ["The gradients are for atoms at rest. Vzz is the tensor's principal value of largest size. A coupling is the size of eQVzz/h, for the isotope's tabulated quadrupole moment Q (Stone, IAEA, INDC(NDS)-0833, 2021). A site's number counts its element's sites in the structure's order."], "caution": "Some of these results are doubtful; see the notes after them.", "values": {"sites": {"La1": {"Vzz_1e21_V_per_m2": 26.2, "asymmetry": 0.0, "isotope": "139La", "quadrupole_coupling_size_MHz": 130, "highest_NQR_line_MHz": 27.9}, "La2": {"Vzz_1e21_V_per_m2": -1.58, "asymmetry": 0.0, "isotope": "139La", "quadrupole_coupling_size_MHz": 7.89, "highest_NQR_line_MHz": 1.69}, "Pd1": {"Vzz_1e21_V_per_m2": -12.7, "asymmetry": 0.0, "isotope": "105Pd", "quadrupole_coupling_size_MHz": 202, "highest_NQR_line_MHz": 60.7}, "Pd2": {"Vzz_1e21_V_per_m2": 7.18, "asymmetry": 0.62, "isotope": "105Pd", "quadrupole_coupling_size_MHz": 115, "highest_NQR_line_MHz": 32.3}, "B": {"Vzz_1e21_V_per_m2": -0.19, "asymmetry": 0.0, "Vzz_axis": "along c", "isotope": "11B", "quadrupole_coupling_size_MHz": 0.182, "highest_NQR_line_MHz": 0.091}}}, "structure": {"cell": {"a": 5.578, "c": 23.182}, "sites": [["La", "3a", 0, 0, 0], ["La", "6c", 0, 0, 0.1444], ["Pd", "3b", 0, 0, 0.5], ["Pd", "18h", 0.1665, 0.8335, 0.398], ["B", "6c", 0, 0, 0.3315]], "relaxed_in": "r²SCAN", "starting_structure": "a guess, made by putting other elements into a structure that a learned potential had relaxed, and scaling its cell"}, "ground_state": {"method": "r²SCAN", "program": "our DFT code", "energy_above_hull_meV_per_atom": 121, "magnetic_order": "none"}, "notes_on_the_results": {"notes": ["By Löwdin's projections, B's p orbital along the axis of Vzz holds 0.89 electrons, and the two across it 0.83 each on average. These counts move charge from anions to cations, so they compare only between sites with like neighbours, and to about 0.03 electron. In our tests an imbalance of under 0.2 electron followed the gradient poorly.", "The gradient at Pd1 and Pd2 is what is left of large parts that cancel. In our repeats of gradients over 0.3 × 10²¹ V/m² that passed our other checks, our DFT code's and VASP's sizes differed by over a quarter at 3 of 36 sites of Pd and 12 of 55 of Pt.", "At La1, La2, Pd1 and Pd2, a coarser mesh of k-points may change the gradient by up to a quarter, or by 0.04 × 10²¹ V/m² where it is small."]}, "run_times": {"this_property": ["Our DFT code, r²SCAN single point with electric field gradients (12 atoms, 1,323 k-points): 13 s on 16 vCPUs (AMD EPYC).", "Our DFT code, r²SCAN single point with electric field gradients (12 atoms, 500 k-points): 29 s on 4 vCPUs (Intel Xeon).", "Our DFT code, r²SCAN single point (12 atoms, 500 k-points): 39 s on 4 vCPUs (Intel Xeon).", "Together these used 8.0 vCPU-minutes."]}}